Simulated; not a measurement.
{"material": "amorphous Si₉₄B₆ oxide", "family": "silicate glasses and oxynitrides", "design": {"base": "Si", "second": "B", "second_percent": 6, "third": null, "third_percent": 0, "fourth": null, "fourth_percent": 0, "nitrogen": 0}, "nominal_atomic_percent": {"B": 2.02, "O": 66.33, "Si": 31.65}, "method": "The learned potential PET-MAD-S 1.6 cooled 6 melts of about 101 atoms (starting temperature 4500 K) at 120 K/ps, with its pressure corrected to DFT's, to 45% of their starting temperature, and then to 300 K in a few ps. r²SCAN+rVV10 then relaxed each glass's atoms and volume at 0 K. Springs kept the hot anions from pairing. So fast a quench leaves more disorder than a real glass has, and the composition may really crystallise or unmix. VASP then calculated the cells in r²SCAN+rVV10 at one k-point, without spin. A cell counts as relaxed if no force is over 0.15 eV/Å. A learned potential proposes how the ions follow a strain or a field, and directions in which it slides are pinned. That can leave one cell's modulus a fifth too high. The moduli are Voigt's averages, an upper bound. Neighbours are counted within 1.32 times the cation's usual distance to its three nearest anions, and their means are over the cations. The mean bond length averages each kind of bond's median. The formation energy is from the elements' crystals and molecules, whose runs had their own cutoff and k-meshes, with no correction. The electrons' responses are plain r²SCAN's. The spectrum is of independent electrons on a finer mesh, with the empty bands raised by HSE06's shift. Tauc's line is fitted where α is 30,000 to 200,000 per cm, and no gap is given where it ends well below the cells' lowest transitions. The index is at 633 nm, from ε∞ in a finite field, with that spectrum's dispersion.", "check_against_measurements": {"summary": "Against measurements on dense films and bulk glasses of oxides and oxynitrides, this method's mean error, and its root-mean-square error in a change, were: density 1% low and 5% (45 cases); Young's modulus 18% low and 21% (29 cases); index 1% high and 3% (34 cases); dielectric constant κ 3% low and 37% (76 cases); Tauc gap 13% low and 23% (31 cases, and 1 with no value). Over amorphous materials of all sorts, they were 1% high and 2% for 50 bond lengths, and 1% high and 13% for 53 coordination numbers. No formation energy or thermal conductivity was compared.", "properties": {"density": {"bar": "met", "least_change_taken_as_resolved": "12%"}, "Young's modulus": {"bar": "missed, with an error in a change of 21% (23% among films), against a bar of 11% and 64% for predicting no change", "least_change_taken_as_resolved": "26%"}, "refractive index": {"bar": "missed, with an error in a change of 4.1% among films, against a bar of 3.5% and 19% for predicting no change", "least_change_taken_as_resolved": "7%"}, "dielectric constant κ": {"bar": "missed, with an error in a change of 37% (45% among films), against a bar of 15% and 90% for predicting no change", "least_change_taken_as_resolved": "57%"}, "Tauc gap": {"bar": "missed, with an error in a change of 23%, against a bar of 9% and 39% for predicting no change", "least_change_taken_as_resolved": "26%"}, "mean bond length": {"bar": "missed, with an error in a change of 2.7% among films, against a bar of 2% and 22% for predicting no change", "least_change_taken_as_resolved": "4%"}, "mean coordination number": {"bar": "missed, with an error in a change of 13% (15% among films), against a bar of 10% and 69% for predicting no change", "least_change_taken_as_resolved": "17%"}}}, "density_g_per_cm3": {"mean": 2.211, "standard_error": 0.037, "cells": 6}, "youngs_modulus_gpa": {"mean": 64.072, "standard_error": 3.757, "cells": 5}, "refractive_index": {"mean": 1.462, "standard_error": 0.008, "cells": 4}, "static_dielectric_constant": {"mean": 3.731, "standard_error": 0.096, "cells": 4}, "tauc_gap_ev": {"mean": 8.222, "standard_error": 0.051, "cells": 4}, "mean_coordination": {"mean": 3.941, "standard_error": 0.0, "cells": 6}, "mean_bond_length_angstrom": {"mean": 1.609, "standard_error": 0.001, "cells": 6}, "formation_energy_ev_per_atom": {"mean": -2.944, "standard_error": 0.008, "cells": 6}, "reuss_lower_bound_on_youngs_modulus_gpa": 54.837, "neighbours": {"B": {"O": {"number": 3.0, "median_distance_angstrom": 1.363}}, "O": {"B": {"number": 0.09, "median_distance_angstrom": 1.363}, "Si": {"number": 1.91, "median_distance_angstrom": 1.621}}, "Si": {"O": {"number": 4.0, "median_distance_angstrom": 1.621}}}, "spectrum": {"note": "Near and below the gap it includes the defect states that so fast a quench leaves.", "photon_energy_ev": [7.2, 7.7, 8.2, 8.7, 9.2, 9.7, 10.2, 10.7, 11.2], "epsilon_2": [0.001, 0.011, 0.043, 0.102, 0.265, 0.608, 0.929, 1.179, 1.625]}, "notes_on_the_results": {"remarks": ["Cell 5 gave no elastic constants. They came out unstable, which this method's noise can cause.", "HSE06's highest filled and lowest empty levels at Γ, which may be a defect's, lie 7.25, 7.17, 7.31, 7.12 eV apart in the cells. It puts the six levels on each side of the gap 1.15 eV further apart, on average, than r²SCAN does.", "Tauc's line is fitted to the cells' mean r²SCAN spectrum of independent electrons, raised by that much, where α is 30,000 to 200,000 cm⁻¹. α first reaches 10,000 cm⁻¹ at 8.20 eV and 100,000 cm⁻¹ at 9.40 eV.", "The cells' own indices are 1.448, 1.474, 1.477, 1.447, and those cells' mean density is 2.207 g/cm³."]}, "run_times": ["melt and quench on the learned potential PET-MAD-S 1.6, 6 runs (101 atoms): 6,610 to 9,599 s each on 4 vCPUs (AMD EPYC).", "r²SCAN+rVV10 relaxation in VASP, 6 runs (101 atoms): 222 to 418 s each on 16 vCPUs (AMD EPYC, Intel Xeon).", "r²SCAN response to a field in VASP, 4 runs (101 atoms): 760 to 2,223 s each on 16 vCPUs (AMD EPYC, Intel Xeon).", "r²SCAN response to a field in VASP (again, by damped steps, as the Born charges had missed their sum rule), 2 runs (101 atoms): 896 to 1,574 s each on 16 vCPUs (AMD EPYC, Intel Xeon).", "r²SCAN+rVV10 force constants in VASP, 4 runs (101 atoms): 462 to 653 s each on 16 vCPUs (Intel Xeon).", "r²SCAN+rVV10 elastic constants in VASP, 5 runs (101 atoms): 602 to 903 s each on 16 vCPUs (AMD EPYC, Intel Xeon).", "HSE06 levels in VASP, 4 runs (101 atoms): 121 to 210 s each on 16 vCPUs (AMD EPYC, Intel Xeon).", "r²SCAN optical spectrum in VASP, 4 runs (101 atoms): 443 to 631 s each on 16 vCPUs (AMD EPYC, Intel Xeon).", "r²SCAN+rVV10 elastic constants in VASP, with no result: 966 s on 16 vCPUs (AMD EPYC)."]}